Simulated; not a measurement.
{"formula": "CaMgSi", "space_group": "Pnma", "property": "point defect", "of": {"defect": "Tb on Ca's site"}, "method": {"name": "HSE06 supercell at one k-point, with the atoms held where r²SCAN left them after a search in PBEsol, and corrected for its size, with the 4f electrons of Tb held in the core, as many as Tb³⁺ has", "program": "VASP 6.6.1, with our DFT code for the band gap and the permittivities, and pydefect 0.10.1 for the correction", "known_error": "This sort of defect wasn't checked systematically, but donors' levels deeper than 0.1 eV were 0.3 eV from measured ones on average, and anion vacancies' 0.5 eV; any level at which the 4f shell of Tb gains or loses an electron is missing, and so is any charge that needs one."}, "notes": ["Charges from +1 to −1 were calculated, in a supercell of 48 atoms whose images lie 11.1 Å apart. There, at one mean-value k-point, away from Γ, VASP relaxed eight defect structures with PBEsol, and then, with r²SCAN, the best at each charge that the defect held. A relaxation stops, often at its first step in the second functional, once it is predicted to gain under 4 meV more in the first or 8 meV in the second, and that gain is counted. One that runs out of steps may have up to 50 meV left. The size correction (after Kumagai and Oba) uses a static permittivity of 24 to 28 by axis, from our DFT code's perturbation theory with r²SCAN. That functional gives this crystal a direct gap of only 0.18 eV, so the permittivity is a rough one, from a coarse k-mesh that avoids the points of high symmetry.", "Only the nearest neighbours are listed, so longer bonds may be left out.", "A shallow level's depth isn't the hybrid's own, since the model takes its mass and permittivity from the study in r²SCAN."], "caution": "Some of these results are doubtful; see the notes after them.", "structure": {"cell": {"a": 7.473, "b": 4.426, "c": 8.272}, "sites": [["Ca", "4c", 0.0189, 0.25, 0.1811], ["Mg", "4c", 0.1435, 0.25, 0.5639], ["Si", "4c", 0.271, 0.25, 0.8861]], "relaxed_in": "r²SCAN", "starting_structure": "a measured one from the Crystallography Open Database"}, "values": {"host_band_gap_eV": 0.29, "stable_charges": [1, 0], "transition_levels": [{"charges": "+1/0", "above_valence_band_eV": 0.28, "below_conduction_band_eV": 0.01, "kind": "shallow donor"}]}, "ground_state": {"method": "r²SCAN", "program": "our DFT code", "energy_above_hull_meV_per_atom": 0, "magnetic_order": "none"}, "notes_on_the_results": {"notes": ["VASP then ran HSE06 on two of the defect's structures and on the perfect cell, with the atoms held. Those are the states that were stable in r²SCAN or might become so, and the hybrid hasn't tested any other charge. The valence-band top is the perfect cell's highest level, moved by r²SCAN's step from its k-point to the true top, and the gap of 0.3 eV is HSE06's by our DFT code.", "As the Fermi level rises through the gap, the defect's charge goes from +1 to 0. (+1/0) is shallow: no deeper state of its electron was found, and a hydrogen-like model with a calculated band mass of 0.61 free-electron masses binds it by roughly 0.012 eV. No negative state was found to be stable in the gap.", "Counting from the valence-band top, the study from r²SCAN's energies, in the same gap, has (+1/0) shallow, about 0.012 eV from the conduction-band bottom by a hydrogen-like model.", "At a charge of +1, it has 5 Si at 2.97 to 3.14 Å, 6 Mg at 3.31 to 3.51 Å and 2 Ca at 3.73 to 3.76 Å, where Ca had 5 Si at 3.08 to 3.20 Å, 6 Mg at 3.29 to 3.49 Å and 2 Ca at 3.74 Å.", "The 4f electrons of Tb are held in the core, so any band edge, level or trapping that they would bring is left out. At a charge of −1 the extra electrons spread widely from each of the search's usual starting structures that settled in PBEsol, whose conduction band lies too low. So four distorted starting structures were relaxed again at a k-point where that band lies 0.28 eV higher. None gave a settled structure with those electrons localised in the gap. A DX centre isn't ruled out.", "The remaining notes are on the crystal's structure and ground state.", "Learned potentials relaxed some other structures of this formula and put them higher, and DFT didn't calculate them, so one may still be lower.", "In r²SCAN, a gap as narrow as this crystal's is often half the real one, or less."]}, "run_times": {"this_property": ["Our DFT code, r²SCAN single point (12 atoms, 45 k-points): 5 s on 4 vCPUs (AMD EPYC).", "Our DFT code, HSE06 single point with band energies, 3 runs (12 atoms, 54 k-points): from 68 s (bands at 2 k-points) to 87 s (bands at 4 k-points) on 16 vCPUs (AMD EPYC), summing to 3.8 min.", "Our DFT code, r²SCAN single point with band energies (12 atoms, 72 k-points, bands at 4 k-points): 8 s on 4 vCPUs (AMD EPYC).", "Our DFT code, r²SCAN DFPT permittivity and Born charges with their ground state (12 atoms, 45 k-points): 84 s on 16 vCPUs (AMD EPYC).", "Our DFT code, r²SCAN DFPT Γ-point phonons with their ground state (12 atoms, 45 k-points): 5.2 min on 16 vCPUs (AMD EPYC).", "pydefect, finite-size charge corrections, 8 runs: 2 to 3 s each on 4 vCPUs, summing to 17 s.", "Its runs, timed or not, include those on the perfect crystal, and the semilocal search for the defect's structures."]}}